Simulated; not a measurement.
{"formula": "W4O4(PO4)5", "space_group": "Cc", "property": "effective masses", "method": {"name": "r²SCAN+U without spin–orbit coupling or phonons, as the bare bands' conductivity masses, averaged over each edge's carriers at 300 K", "program": "The DFT code and BoltzTraP2 26.3.1"}, "notes": ["A carrier's mass is the harmonic mean over directions.", "The distance to the next band is the least at one k-point, among the states within 0.1 eV of the edge.", "A density-of-states mass is that of one band with both spins which would hold as many carriers.", "Spin–orbit coupling on its heavy atoms can change the masses markedly.", "The moments are held in their order, which a real crystal may have lost at 300 K. Another order, even of nearly the same energy, can halve or double a heavy mass.", "Values are capped at 50 mₑ. A heavier mass is only rough, and the interpolation's noise can make it far too light.", "These masses can depend strongly on the U, and with the same U two codes differed by a quarter in one of our tests. Real carriers in such a crystal may hop as small polarons, which are left out.", "Coordinates of k are in the reciprocal axes of the conventional cell.", "The remaining notes are on the crystal's structure and ground state.", "The gap in r²SCAN+U may be too narrow, but a U on Mo or W can also open a gap in a crystal that is really a metal.", "The magnetic orders were compared without spin–orbit coupling, which is strong on W, and can change which is lowest.", "r²SCAN+U can choose the wrong magnetic order, or give one to a crystal that really has none.", "A U can give moments to a compound with one d electron that really has none, as it does the metal SrVO₃, and VO₂, whose ions really pair."], "caution": "Some of these results are doubtful; see the notes after them.", "values": {"electron_mass_mₑ": 30, "electron_masses_by_direction_mₑ": {"at 11° from c": 20, "along b": 32, "at 11° from the normal to the bc plane": "over 50"}, "electron_density_of_states_mass_mₑ": 11, "effective_density_of_conduction_states_at_300_K_per_cm3": 8.8e+20, "conduction_bottom_at": "zone-boundary point k = (0.5, 0.5, 0)", "distance_to_the_next_conduction_band_of_its_spin_eV": 0.0, "distance_to_the_conduction_bottom_of_the_other_spin_eV": 0.02, "hole_mass_mₑ": 38, "hole_masses_by_direction_mₑ": {"along a": 16, "along b": "over 50", "normal to the ab plane": "over 50"}, "hole_density_of_states_mass_mₑ": 12, "effective_density_of_valence_states_at_300_K_per_cm3": 1.1e+21, "valence_top_at": "zone-boundary point k = (0.5, 0.5, 0)", "distance_to_the_next_valence_band_of_its_spin_eV": 0.0, "distance_to_the_valence_top_of_the_other_spin_eV": 1.92}, "structure": {"cell": {"a": 17.459, "b": 8.35, "c": 14.994, "beta": 119.39}, "sites": [["W", "4a", 0, 0.1855, 0], ["W", "4a", 0.0592, 0.3046, 0.3285], ["W", "4a", 0.2608, 0.3058, 0.8047], ["W", "4a", 0.3165, 0.1918, 0.1305], ["P", "4a", 0.1454, 0.3261, 0.9175], ["P", "4a", 0.1588, 0.0996, 0.5657], ["P", "4a", 0.172, 0.3288, 0.215], ["P", "4a", 0.4054, 0.0079, 0.8548], ["P", "4a", 0.4128, 0.4881, 0.7743], ["O", "4a", -0.0018, 0.0959, 0.2938], ["O", "4a", 0.067, 0.2504, 0.9159], ["O", "4a", 0.0785, 0.0055, 0.0457], ["O", "4a", 0.0912, 0.31, 0.1065], ["O", "4a", 0.1286, 0.4927, 0.3924], ["O", "4a", 0.1358, 0.1963, 0.4706], ["O", "4a", 0.1475, 0.2443, 0.2914], ["O", "4a", 0.169, 0.2405, 0.8448], ["O", "4a", 0.1809, 0.4937, 0.7369], ["O", "4a", 0.1839, 0.1977, 0.6597], ["O", "4a", 0.2258, 0.3241, 0.0282], ["O", "4a", 0.2349, 0.0159, 0.0837], ["O", "4a", 0.2518, 0.2513, 0.2209], ["O", "4a", 0.323, 0.0878, 0.8405], ["O", "4a", 0.3278, 0.3889, 0.9197], ["O", "4a", 0.3396, 0.3673, 0.7427], ["O", "4a", 0.3688, 0.1361, 0.0668], ["O", "4a", 0.3903, 0.0775, 0.2562], ["O", "4a", 0.3885, 0.3828, 0.1916], ["O", "4a", 0.4286, 0.4262, 0.3728], ["O", "4a", 0.4339, 0.1196, 0.4394], ["O", "4a", 0.4444, 0.3651, 0.5611], ["O", "4a", 0.4819, 0.1268, 0.8848], ["O", "4a", 0.492, 0.1129, 0.7133]], "relaxed_in": "r²SCAN+U (U = 3 eV on W)", "starting_structure": "a calculated one from the Materials Project"}, "ground_state": {"method": "r²SCAN+U", "program": "dft", "energy_above_hull_meV_per_atom": 7, "magnetic_order": "ferromagnetic", "kind_of_order_is_decided_in_this_method": false}, "notes_on_the_results": {"notes": ["Electrons, whose edge lies at the zone-boundary point k = (0.5, 0.5, 0): 19.9 mₑ at 11° from c, 32.5 along b and 55 at 11° from the normal to the bc plane, with a harmonic mean of 30.2. Their density-of-states mass, that of one band with both spins which would hold as many carriers as all their valleys do, is 10.7 mₑ. At the edge's own wavevector, the next band of its spin lies 0.06 eV higher. Among the states within 0.1 eV of the edge, that vertical distance falls to zero. The other spin's edge lies about 0.02 eV higher.", "Holes, whose edge lies at the zone-boundary point k = (0.5, 0.5, 0): 16.0 mₑ along a, 66 along b and 1400 normal to the ab plane, with a harmonic mean of 38.3. Their density-of-states mass, that of one band with both spins which would hold as many carriers as all their valleys do, is 12.1 mₑ. At the edge's own wavevector, the next band of its spin lies 0.05 eV lower. Among the states within 0.1 eV of the edge, that vertical distance falls to zero. The other spin's edge lies about 1.92 eV lower.", "A check of the slopes at some points suggests that the interpolation makes the holes about 10% too heavy.", "The remaining notes are on the crystal's structure and ground state.", "The magnetic order is undecided, since the lowest states are too close to rank with confidence. The spins lie 8.2 Å or more apart and hardly couple, so they would be paramagnetic at all but the lowest temperatures."], "on_the_method": {"known_error": "We have no test on magnets or on bands as narrow as its electrons' and holes', whose masses depend strongly on the functional and the U, and whose real carriers often hop as small polarons."}}, "run_times": {"this_property": ["r²SCAN+U single point with band energies, 5 runs (66 atoms, 48 k-points, spin-polarised): from 75 s (bands at 2 k-points) to 16 min (bands at 320 k-points) on 16 vCPUs (AMD EPYC), summing to 40 min.", "BoltzTraP2, band interpolation and Boltzmann transport (66 atoms, 14 bands, 80 irreducible k-points): 4 s on 4 vCPUs (AMD EPYC).", "Together these used 11 vCPU-hours."]}}